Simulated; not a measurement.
{"formula": "Tl3Cu2MgF9", "space_group": "Pmm2", "property": "relaxed structure and formation energy", "method": {"name": "r²SCAN+U (U = 3 eV on Cu)", "program": "our DFT code", "known_error": "On oxides, oxysalts and halides of mono- and divalent Cu in our tests, each left out of the fit of its elements' energies, it missed measured formation enthalpies by 0.02 eV per atom on average. Its competing phases and elements may have used any of our builds. Put on one zero, their energies agreed within 0.13 meV per atom in nine of ten, but about one magnetic run in fifty ended in another state."}, "notes": ["A learned potential took the relaxation's first steps, and DFT finished it. No distortion of lower symmetry was looked for, except any that an order of spins or orbitals brings, so the crystal may be unstable against one.", "The values with spin–orbit coupling rest on a further run, with no atom moved and the spins started along c. All the others leave it out. In our tests on six compounds, our DFT code and VASP differed by 0.01 eV per atom on average in the coupling's effect on the formation energy.", "The hull is built from a list of measured and predicted phases of these elements, in the same method. Most of those were relaxed by a learned potential and then loosely by DFT, which in a few left the potential's cell as it was.", "The energies of the metals with a U, and of O₂, F₂ and Cl₂, each have a shift that is fitted to measured formation enthalpies.", "A label such as Tl1 counts that element's sites, in the structure's order.", "The formation energy is relative to hcp Tl, Cu's fitted energy, hcp Mg and F₂'s fitted energy.", "Our list of phases has no other structure of this formula, so none was compared.", "Its gap is called direct or indirect in the zone of the magnetic cell, which is twice as large as the crystal's primitive cell and folds its bands.", "In our tests on five chlorides and bromides, the gap in r²SCAN with a U was up to 1.5 eV too narrow. We have tested no fluoride, whose gap may be several eV too narrow.", "r²SCAN+U can choose the wrong magnetic order, or give one to a crystal that really has none.", "Where Cu is beyond divalent, the gap and the moments can be false: r²SCAN with a U gave both to LaCuO₃, whose films are paramagnetic metals (Wang et al., arXiv:2504.07369, 2025).", "With a U, an order of the d orbitals can distort a crystal far more than it really does."], "caution": "Some of these results are doubtful; see the notes after them.", "structure": {"cell": {"a": 4.016, "b": 4.202, "c": 12.239}, "sites": [["Tl", "1a", 0, 0, 0], ["Tl", "1a", 0, 0, 0.3197], ["Tl", "1a", 0, 0, 0.6562], ["Cu", "1d", 0.5, 0.5, 0.1614], ["Cu", "1d", 0.5, 0.5, 0.8259], ["Mg", "1d", 0.5, 0.5, 0.4889], ["F", "1b", 0, 0.5, 0.1607], ["F", "1b", 0, 0.5, 0.4887], ["F", "1b", 0, 0.5, 0.8266], ["F", "1c", 0.5, 0, 0.1603], ["F", "1c", 0.5, 0, 0.4895], ["F", "1c", 0.5, 0, 0.8269], ["F", "1d", 0.5, 0.5, 0.0023], ["F", "1d", 0.5, 0.5, 0.3216], ["F", "1d", 0.5, 0.5, 0.6533]], "relaxed_in": "r²SCAN+U (U = 3 eV on Cu)", "before_relaxation": {"source": "a calculated one, made by putting other elements into a structure from the Materials Project or the Crystallography Open Database and relaxing it with the learned potential PET-OMat", "space_group": "P4/mmm", "cell": {"a": 4.15, "c": 12.482}, "sites": [["Tl", "1a", 0, 0, 0], ["Tl", "2g", 0, 0, 0.3312], ["Cu", "2h", 0.5, 0.5, 0.1661], ["Mg", "1d", 0.5, 0.5, 0.5], ["F", "1c", 0.5, 0.5, 0], ["F", "2e", 0, 0.5, 0.5], ["F", "2h", 0.5, 0.5, 0.3347], ["F", "4i", 0, 0.5, 0.1653]]}}, "values": {"formation_energy_eV_per_atom": -2.285, "energy_above_hull_meV_per_atom": 33, "band_gap_eV": 0.81, "gap_is_direct": false, "least_direct_gap_eV": 0.99, "density_g_per_cm3": 7.52, "volume_Å3_per_atom": 13.77, "magnetic_order": "antiferromagnetic", "kind_of_order_is_decided_in_this_method": true, "net_moment_μB_per_formula_unit": 0.0, "formation_energy_with_spin_orbit_eV_per_atom": -2.246, "band_gap_with_spin_orbit_eV": 0.82, "dimensions_of_bonding": 3, "is_polar": true, "nearest_neighbours_Å": {"Cu–F": 1.95, "Mg–F": 2.01, "Tl–F": 2.8}, "neighbours": {"Tl1 and Tl2": "12 F at 2.80 to 2.99 Å [TlF₁₂ cuboctahedron]", "Tl3": "12 F at 2.86 to 2.96 Å [TlF₁₂ cuboctahedron]", "Cu1": "6 F at 1.95 to 2.10 Å [CuF₆ octahedron]", "Cu2": "6 F at 2.01 to 2.16 Å [CuF₆ octahedron]", "Mg": "6 F (3 at 2.01, 1 at 2.05 and 2 at 2.10 Å) [MgF₆ octahedron]", "F1, F3, F4, F6 and F7": "2 Cu at 1.95 to 2.16 Å (179 to 180° apart) and 4 Tl at 2.80 to 2.99 Å", "F2 and F5": "2 Mg at 2.01 to 2.10 Å (180° apart) and 4 Tl at 2.86 to 2.95 Å", "F8 and F9": "1 Cu at 1.96 to 2.11 Å, 1 Mg at 2.01 to 2.05 Å and 4 Tl at 2.91 Å"}, "shortest_distances_of_other_pairs_Å": {"Tl–Cu": 3.49, "Tl–Mg": 3.56, "Tl–Tl": 3.91}, "lowest_mixture_of_other_formulas": [{"formula": "TlCuF3", "space_group": "I4/mcm", "share_of_atoms": 0.667, "formation_energy_eV_per_atom": -1.937, "structure_is_from": "our own calculations"}, {"formula": "TlMgF3", "space_group": "Pm-3m", "share_of_atoms": 0.333, "formation_energy_eV_per_atom": -3.081, "structure_is_from": "the Materials Project"}], "energy_above_that_mixture_meV_per_atom": 33}, "notes_on_the_results": {"notes": ["The crystal's relaxation began in space group P4/mmm with 15 atoms in the primitive cell, and didn't keep that symmetry.", "Through its 12 F, Tl1 shares faces with 6 Tl and 8 Cu, and corners with 12 Tl. Through their 12 F, Tl2 and Tl3 each share faces with 6 Tl, 4 Cu and 4 Mg, and corners with 12 Tl. Through its 6 F, each Cu shares faces with 8 Tl, and corners with 5 Cu (Cu–F–Cu 179 to 180°) and 1 Mg. Through its 6 F, Mg shares faces with 8 Tl, and corners with 2 Cu and 4 Mg (Mg–F–Mg 180°).", "Occupations of the d shells' natural orbitals, out of 1 for each spin, with U = 3 eV on Cu: Cu1, majority 1.00 × 3, 0.99 × 2 and minority 1.00 × 3, 0.99, 0.18; Cu2, majority 1.00 × 3, 0.99 × 2 and minority 1.00 × 3, 0.99, 0.17.", "The electrons with a U may settle in several states, and this is the lowest that a search found in this cell. The orbitals with a U have less symmetry than the starting structure, and the atoms were free to follow."]}, "run_times": {"relaxation_and_ground_state": ["The learned potential PET-MAD, first guess at the structure, which DFT may not use (15 atoms): 12 s on 4 vCPUs (Intel Xeon).", "Our DFT code, r²SCAN+U single point, 10 runs: from 18 s (15 atoms, 50 k-points, spin-polarised) to 1.7 min (15 atoms, 140 k-points, spin-polarised, light settings) on 4 vCPUs (Intel Xeon), summing to 8.0 min.", "Our DFT code, r²SCAN+U single point, 10 runs (30 atoms, spin-polarised, light settings): from 15 s (70 k-points) to 44 s (64 k-points) on 16 vCPUs, summing to 5.1 min.", "Our DFT code, r²SCAN+U search for the lowest filling of the orbitals, 3 runs (spin-polarised, light settings): from 37 s (30 atoms, 9 k-points) to 6.3 min (15 atoms, 16 k-points) on 4 vCPUs (Intel Xeon), summing to 8.0 min.", "Our DFT code, r²SCAN+U relaxation, 7 runs (spin-polarised): from 36 s (15 atoms, 486 k-points, 2 steps) to 3.9 min (30 atoms, 48 k-points, 17 steps) on 16 vCPUs, summing to 12 min.", "Our DFT code, r²SCAN+U single point with band energies, 4 runs (30 atoms, spin-polarised): from 22 s (24 k-points, bands at 8 k-points) to 82 s (243 k-points, bands at 84 k-points) on 16 vCPUs, summing to 3.8 min.", "Our DFT code, r²SCAN+U+SOC single point with band energies (30 atoms, 24 k-points, bands at 8 k-points): 54 s on 16 vCPUs (AMD EPYC).", "Together these used 6.8 vCPU-hours."]}}